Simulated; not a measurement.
{"formula": "BaLa2Fe2O7", "space_group": "I4/mmm", "property": "dielectric response", "method": {"name": "r²SCAN+U (U = 2.5 eV on Fe) finite displacements for the vibrations and the Born charges, by forces and Berry phases, and HSE06 perturbation theory for the electronic permittivity, at 0 K, in its magnetic order and averaged over that order's domains", "program": "dft", "known_error": "In our tests of this method on magnetic insulators in which HSE06 gave a value, most of them with a U, the electronic permittivity was typically 5% from the measured one (12 crystals, whose mean errors reached 10%), and the static one typically 7% (15, many measured at room temperature, whose mean errors reached 21%)."}, "notes": ["Perturbation theory here doesn't take r²SCAN with spin, so the electronic permittivity is HSE06's, on the same structure.", "The indices and the reflectance, at normal incidence, hold well below the gap and above the vibrations, and the polarisability is by Clausius and Mossotti's relation. A single permittivity is a mean over directions, and the single index and the reflectance follow from the mean electronic permittivity. The principal indices are listed lowest first, and the birefringence is their spread.", "Tensors have x along a and y in the plane of a and b, and a Born tensor is that of the atom at its site's listed position, with a row for each direction of the field. An element's sites are numbered in the structure's order.", "The listed frequencies are harmonic, at Γ and transverse, with each degenerate set given once. Stability away from Γ wasn't calculated.", "The remaining notes are on the crystal's structure and ground state.", "In our tests on oxides, the gap in r²SCAN with a U missed measured ones by 0.5 eV on average, and was about as often too wide as too narrow.", "r²SCAN+U can choose the wrong magnetic order, or give one to a crystal that really has none."], "structure": {"cell": {"a": 3.945, "c": 20.737}, "sites": [["Ba", "2a", 0, 0, 0], ["La", "4e", 0, 0, 0.1821], ["Fe", "4e", 0, 0, 0.4043], ["O", "2b", 0, 0, 0.5], ["O", "4e", 0, 0, 0.2946], ["O", "8g", 0, 0.5, 0.1055]], "relaxed_in": "r²SCAN+U (U = 2.5 eV on Fe)", "starting_structure": "a calculated one from the Materials Project"}, "values": {"static_permittivity": 33.9, "electronic_permittivity": 4.96, "ionic_permittivity": 29.0, "refractive_index": 2.23, "principal_refractive_indices": [2.216, 2.216, 2.247], "birefringence": 0.031, "reflectance_below_the_gap": 0.144, "electronic_polarisability_Å3_per_formula_unit": 21.9, "static_permittivity_tensor": [[35.1, 0, 0], [0, 35.1, 0], [0, 0, 31.5]], "electronic_permittivity_tensor": [[4.91, 0, 0], [0, 4.91, 0], [0, 0, 5.05]], "born_charges_e": [{"site": "Ba", "mean": 2.83, "tensor": [[2.85, 0, 0], [0, 2.85, 0], [0, 0, 2.79]]}, {"site": "La", "mean": 4.1, "tensor": [[3.83, 0, 0], [0, 3.83, 0], [0, 0, 4.63]]}, {"site": "Fe", "mean": 3.97, "tensor": [[4.04, 0, 0], [0, 4.04, 0], [0, 0, 3.82]]}, {"site": "O1", "mean": -2.57, "tensor": [[-2.03, 0, 0], [0, -2.03, 0], [0, 0, -3.64]]}, {"site": "O2", "mean": -2.75, "tensor": [[-2.28, 0, 0], [0, -2.28, 0], [0, 0, -3.7]]}, {"site": "O3", "mean": -2.72, "tensor": [[-3.56, 0, 0], [0, -2.43, 0], [0, 0, -2.17]]}], "infrared_active_frequencies_cm-1": [85, 128, 129, 168, 207, 256, 289, 309, 508, 557, 601], "permittivity_that_each_adds": [2.83, 12.1, 2.83, 0.08, 0.04, 5.77, 0.02, 4.64, 0.14, 0.53, 0.01], "other_optical_frequencies_cm-1": [70, 155, 183, 226, 250, 273, 285, 313, 418, 485, 556], "highest_polar_longitudinal_frequency_cm-1": 655}, "ground_state": {"method": "r²SCAN+U", "program": "dft", "energy_above_hull_meV_per_atom": 0, "magnetic_order": "antiferromagnetic"}, "notes_on_the_results": {"notes": ["Of the 29.0 that the ions add to the mean permittivity, 12.1 comes from the vibration at 128 cm⁻¹ (kinetic energy 63% O and 26% Ba), 5.77 from that at 256 cm⁻¹ (70% O and 20% La) and 4.64 from that at 309 cm⁻¹ (71% O and 29% Fe). The lowest vibration that adds 0.1 or more is at 85 cm⁻¹ (49% Ba and 43% La), and adds 2.83. The polar vibrations' mean frequency, weighted by what each adds and taken over inverse squares, is 142 cm⁻¹.", "The lowest optical vibration's kinetic energy is 88% La, and the highest one's 93% O.", "The structure's symmetry forbids piezoelectricity.", "For comparison, the crystal was relaxed again and calculated wholly in PBEsol, with a U of 3.5 eV on Fe. Its volume there is 2.0% smaller. Its gap on the k-mesh is then 2.10 eV. That gives a mean electronic permittivity of 6.27 and a static one of 40.0, with the lowest vibration at 63 cm⁻¹. That relaxation, and any run in PBEsol with phonons or Berry phases, count in this record's times, but not in its values."]}, "run_times": {"this_property": ["r²SCAN+U finite-difference Γ-point phonons with their ground state (24 atoms, 48 k-points, spin-polarised): 3.7 min on 16 vCPUs (AMD EPYC).", "r²SCAN+U single point with Berry-phase polarisation, 17 runs (24 atoms, 6×6×6 k-mesh, spin-polarised): 20 s to 1.8 min each on 16 vCPUs (AMD EPYC), summing to 19 min.", "HSE06 single point (24 atoms, 24 k-points, spin-polarised): 37 s on 16 vCPUs (AMD EPYC).", "HSE06 DFPT permittivity and Born charges with their ground state (24 atoms, 24 k-points, further k-points of its own for the field's response, spin-polarised): 5.4 min on 32 vCPUs (AMD EPYC).", "PBEsol+U single point (24 atoms, 32 k-points, spin-polarised): 19 s on 4 vCPUs (AMD EPYC).", "PBEsol+U single point (24 atoms, 128 k-points, spin-polarised): 14 s on 16 vCPUs (AMD EPYC).", "PBEsol+U relaxation (24 atoms, 32 k-points, spin-polarised, 6 steps): 17 s on 16 vCPUs (AMD EPYC).", "PBEsol+U single point with band energies, 3 runs (24 atoms, 128 k-points, spin-polarised): from 17 s (bands at 10 k-points) to 25 s (bands at 57 k-points) on 16 vCPUs (AMD EPYC), summing to 61 s.", "PBEsol+U DFPT Γ-point phonons, permittivity and Born charges with their ground state (24 atoms, 48 k-points, further k-points of its own for the field's response, spin-polarised): 3.4 min on 16 vCPUs (AMD EPYC).", "Together these used 10 vCPU-hours."]}}